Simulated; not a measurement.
{"property": "adsorption energy", "adsorbate": "SiH2(NMe2)2", "adsorbate_name": "bis(dimethylamino)silane", "adsorbate_formula": "C4H14N2Si", "surface": "bare monoclinic ZrO₂(-111)", "series": ["Adsorption of the dimethylaminosilanes on bare monoclinic ZrO₂(-111), changing the number of amino groups", "Adsorption of the disubstituted silanes, SiH2X2, on bare monoclinic ZrO₂(-111), changing the group X", "Adsorption of SiH2(NMe2)2 on bare oxides, changing the oxide"], "definition": "The energy of the slab with one adsorbate, less those of the relaxed clean slab and the free adsorbate, so that a negative one means binding. It has no zero-point, thermal or spin–orbit term.", "method": "Plane-wave PAW DFT, with a dipole correction and Gaussian smearing of 0.01 eV, extrapolated to none. r²SCAN+rVV10 relaxed the slabs at a cutoff of 570 eV with the Γ point. rev-vdW-DF2, RPBE-D3, HSE06-D3 and ωB97M-V are self-consistent single points on those structures, at 510 eV (570 for ωB97M-V). D3 is the dftd3 library's, with zero damping for RPBE and Becke–Johnson damping for HSE06. The free adsorbate is in a box, at Γ, relaxed from a conformer that the learned potential OrbMol chose. The DFT code's cutoffs are the middle of a smooth edge, and its single points have its search for lower electronic states. The slab's runs have no spin, and that with the adsorbate was tested for a magnetic state.", "slab": "The slab was cut from the bulk crystal, with 3 trilayers, of which the lowest is held. Its back is bare and relaxed. Its cell has 72 O and 36 Zr, and one adsorbate on one side, which is 0.75 per nm².", "search": "The learned potential PET-MAD with D3 and another learned potential proposed poses from 240 starts and 48 further moves. DFT took a few steps in 10 trials, and went on to relax 4. The search was for the whole molecule, and didn't look for its reactions, whose products may lie much lower. Starts were put in contact, so a barrier may lie between the gas and a structure here.", "known_errors": "Against 25 measured energies of small molecules on bare MgO, TiO₂ and ZnO, r²SCAN+rVV10 passed our check. It missed them by 0.12 eV on average (20% of their mean), always binding too strongly, and changes between like cases by 0.08 eV (23%). The other methods' errors in the energies were 9% in rev-vdW-DF2, 17% in RPBE-D3, 24% in HSE06-D3 and 19% in ωB97M-V. None of those adsorbates had Si, so this case counts as unchecked. In 76 adsorptions of molecules on silicon and, less often, its oxide and nitride, mostly weak ones, the mean differences from our values corrected to CCSD(T) were 8% (0.05 eV) for r²SCAN+rVV10, 10% for rev-vdW-DF2, 12% for ωB97M-V, 15% for RPBE-D3 and 17% for HSE06-D3. In 70 random cases, two searches that were at least as thorough as this one differed by over 0.05 eV in five (by up to 1.2 eV, or about 50%), and in a sixth only one of them found a minimum with the molecule whole. So a lower structure is missed in a few per cent or more. In 25 cases, 1.3 to 2 times the area moved the energy by 0.02 eV on average (1%), and 0.19 at most. In 27 cases on nine crystalline faces, a slab half as thick again moved it by 0.01 eV on average (1%) and 0.08 at most, but on rutile TiO₂(110) the thickness moved it by up to 0.3 eV (12%).", "adsorption_energy_eV": {"r²SCAN+rVV10": -2.21, "rev-vdW-DF2": -1.81, "RPBE-D3": -1.74, "HSE06-D3": -2.48, "ωB97M-V": -2.36}, "agreement": "The 5 functionals agree on the sign. They span 0.74 eV, or 33% of r²SCAN+rVV10's value.", "log10_of_the_desorption_rate_per_s": {"about": "Only an estimate, which takes the binding energy for the barrier. Its prefactor of 1e16 per second is assumed, and could be off by two or three powers of ten. Each 0.1 eV of error in the energy is about another, and r²SCAN+rVV10 mostly binds too strongly, so the true rate is probably higher, and may lie outside the range. A reaction may come first.", "150 °C": {"r²SCAN+rVV10": -10, "range_over_the_functionals": [-14, -5]}, "300 °C": {"r²SCAN+rVV10": -3, "range_over_the_functionals": [-6, 1]}}, "in_r²SCAN+rVV10": {"geometry": {"about": "A bond here is a distance within 0.4 Å of the sum of two covalent radii, or 0.3 Å with H.", "binding": "2 of its N are each bonded to 1 Zr of the surface; its Si is bonded to 1 O of the surface; 1 of its H is bonded to 1 Zr of the surface.", "bonds_to_the_surface": {"adsorbate N (which had bonds to 2 C and 1 Si) to surface Zr (which had bonds to 6 O)": {"ang": [2.42, 2.42], "bond_index_ICOBI": [0.37, 0.34]}, "adsorbate Si (which had bonds to 2 H and 2 N) to surface O (which had bonds to 3 Zr)": {"ang": [1.77], "bond_index_ICOBI": [0.51]}, "adsorbate H (which had bonds to 1 Si) to surface Zr (which had bonds to 6 O)": {"ang": [2.19], "bond_index_ICOBI": [0.16]}}, "height_of_its_lowest_N_over_the_outermost_O_ang": 1.11, "its_most_changed_bonds_free_and_adsorbed_ang": {"Si–N": [[1.712, 1.868], [1.712, 1.835]], "Si–H": [[1.492, 1.551], [1.492, 1.523]], "C–N": [[1.446, 1.485], [1.446, 1.483], [1.448, 1.477], [1.448, 1.473]]}, "largest_move_in_the_slab_but_for_H_ang": {"O": 0.14}, "shortest_distance_to_its_periodic_images_ang": 5.69}, "parts_of_the_energy_eV": {"straining_the_slab": 0.53, "straining_the_adsorbate": 2.06, "between_its_periodic_images_without_the_slab": 0.0, "joining_the_two_in_those_shapes": -4.8}, "rVV10's_term_within_the_whole_eV": -0.74, "bader_charges_e": {"net_on_the_adsorbate's_atoms": 0.19, "at_its_closest_bonds_before_and_after": {"adsorbate N (which had bonds to 2 C and 1 Si)": [-1.54, -1.47], "adsorbate Si (which had bonds to 2 H and 2 N)": [3.02, 3.05], "surface O (which had bonds to 3 Zr)": [-1.36, -1.51], "adsorbate H (which had bonds to 1 Si)": [-0.72, -0.71]}}, "dipole_of_the_free_adsorbate_debye": 0.91, "shift_of_the_vacuum_level_on_adsorption_eV": -0.45, "other_relaxed_structures": [{"binding": "2 of its N are each bonded to 1 Zr of the surface; its Si is bonded to 1 O of the surface.", "closest_bonds": ["adsorbate N (which had bonds to 2 C and 1 Si) to surface Zr (which had bonds to 6 O), 2.35 Å", "adsorbate N (which had bonds to 2 C and 1 Si) to surface Zr (which had bonds to 6 O), 2.36 Å"], "energy_from_the_same_zero_eV": -2.17}], "structure": {"about": "In Å, from the slab's nearest atom, with z along the outward normal.", "cell_ang": [[11.97, 0.0, 0.0], [-4.981, 11.115, 0.0], [0.0, 0.0, 30.0]], "adsorbate": ["Si -0.15 0.13 1.76", "H -0.11 0.23 3.28", "H 0.54 1.52 1.66", "C -2.13 1.91 2.15", "N -1.92 0.56 1.58", "C -2.82 -0.36 2.31", "H -1.49 2.65 1.68", "H -3.17 2.22 1.99", "H -1.92 1.91 3.22", "H -3.85 0.01 2.24", "H -2.81 -1.36 1.87", "H -2.54 -0.41 3.37", "C -0.23 -2.52 2.71", "N 0.52 -1.61 1.82", "C 1.89 -1.50 2.37", "H -0.31 -2.09 3.71", "H -1.22 -2.73 2.31", "H 0.31 -3.47 2.79", "H 2.46 -0.75 1.82", "H 2.39 -2.47 2.29", "H 1.86 -1.21 3.43"], "nearest_atoms_of_the_slab": ["O 0.00 0.00 0.00", "O -3.71 -2.70 0.47", "Zr 1.17 1.99 -0.38", "O 2.71 1.04 0.46", "Zr -2.04 0.44 -0.83", "Zr 0.50 -2.15 -0.55", "O -0.04 3.86 0.03", "O -0.74 -3.72 0.03", "O 2.52 -1.51 -0.68", "O -3.20 2.23 -0.76", "O -3.98 -0.13 -0.53", "O -3.02 4.67 0.48", "Zr -1.92 3.88 -0.97", "O 1.75 -3.86 -0.38", "Zr 3.72 0.17 -0.99", "O -6.39 0.08 0.04", "Zr -5.24 -1.81 -0.44", "O -0.78 1.96 -1.58", "Zr -5.20 1.63 -0.71", "O -1.53 -1.58 -1.36", "O 2.42 3.62 -0.41", "Zr -2.60 -3.53 -0.96", "Zr 3.65 -3.30 -0.96", "O -5.78 3.71 -0.05", "Zr 0.43 -5.56 -0.42"]}}, "orbital_levels_from_the_vacuum_eV": {"about": "A thin slab's edges differ from a thick crystal's, and may be those of either face. An empty level within 1.2 eV of the vacuum is left out.", "r²SCAN+rVV10": {"clean_slab_over_the_whole_zone": {"highest_filled": -6.85, "lowest_empty": -2.74}, "free_adsorbate": {"highest_filled": -5.19}, "with_the_adsorbate_on_the_mesh": {"highest_filled": -6.25, "lowest_empty": -2.3, "shares_of_those_on_the_adsorbate": [0.8, 0.02]}}, "HSE06": {"clean_slab_over_the_whole_zone": {"highest_filled": -7.54, "lowest_empty": -2.34}, "free_adsorbate": {"highest_filled": -5.87}, "with_the_adsorbate_on_the_mesh": {"highest_filled": -6.83, "lowest_empty": -1.89, "shares_of_those_on_the_adsorbate": [0.82, 0.02]}}}, "runs_below": "They are those on the slab with its adsorbate, and any that ran out of memory. The references' had like inputs, and are left out with their warnings. The first steps were stopped after six on purpose, which the DFT code can call a failure.", "run_times": ["relaxations with a learned potential, and not DFT (129 atoms): 52 s on one shared H100.", "search for poses with the learned potential PET-MAD-S 1.6.0 and D3 (129 atoms): 1,765 s on 16 vCPUs (AMD EPYC).", "r²SCAN+rVV10 first steps from several poses in the DFT code, 3 runs (129 atoms): 394 to 1,069 s each on 8 vCPUs (AMD EPYC, Intel Xeon).", "r²SCAN+rVV10 relaxation, 3 runs (129 atoms): 99 to 334 s each on 8 vCPUs (Intel Xeon).", "r²SCAN+rVV10 single point, 2 runs (129 atoms): 437 to 639 s each on 8 vCPUs (Intel Xeon).", "rev-vdW-DF2 and RPBE single points (129 atoms): 80 s on 8 vCPUs (Intel Xeon).", "HSE06 single point (129 atoms): 1,415 s on 8 vCPUs (Intel Xeon).", "run in the DFT code that needed more memory: 1,594 s on 8 vCPUs (Intel Xeon).", "ωB97M-V single point (129 atoms): 1,198 s on 16 vCPUs (AMD EPYC)."]}